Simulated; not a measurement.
{"formula": "Co2ZnIn", "space_group": "Pmmm", "property": "Bader charges", "method": {"name": "r²SCAN, with Bader's analysis of the density", "program": "our DFT code", "known_error": "In our tests on over 100 crystals, our DFT code's and VASP's mean charges of an element differed by 0.01 e in the median, and by about 0.3 e at most, in perchlorates, where our DFT code's match a calculation with all the electrons."}, "notes": ["A Bader charge is not an oxidation state: in a salt it's usually smaller, and in an alloy it also counts how the atoms share the space.", "Our own script averages the atoms' charges, and gives any maximum of the density on a bond between two like atoms of a non-metal or metalloid to those atoms.", "Electrons between the atoms, as in an electride, count as an atom's unless the density has a maximum there.", "The remaining notes are on the crystal's structure and ground state.", "r²SCAN puts the magnetic metals Cr, Fe and Co too low in energy beside many of their compounds, so one that has been made can seem unstable, most of all where that element is among its competing phases.", "r²SCAN can give a metal moments that are too large, or that the real one lacks, and can choose the wrong order."], "caution": "The crystal's structure or ground state is in some doubt; see the notes after the results.", "values": {"mean_charges_e": {"Co": -0.12, "Zn": 0.07, "In": 0.16}, "mean_basin_volumes_Å3": {"Co": 13.3, "Zn": 12.7, "In": 17.1}}, "structure": {"cell": {"a": 2.879, "b": 3.391, "c": 5.778}, "sites": [["Co", "2q", 0, 0, 0.2246], ["Zn", "1f", 0.5, 0.5, 0], ["In", "1h", 0.5, 0.5, 0.5]], "relaxed_in": "r²SCAN", "starting_structure": "a calculated one from the Alexandria database"}, "ground_state": {"method": "r²SCAN", "program": "our DFT code", "energy_above_hull_meV_per_atom": 180, "magnetic_order": "ferromagnetic", "kind_of_order_is_decided_in_this_method": false}, "notes_on_the_results": {"notes": ["The remaining notes are on the crystal's structure and ground state.", "The crystal's relaxation began in space group P4/mmm with 4 atoms in the primitive cell, and didn't keep that symmetry.", "The magnetic order is undecided, since an order that lay near or below parallel spins in rougher runs has no final run on this structure."]}, "run_times": {"this_property": ["Our DFT code, r²SCAN single point with Bader charges (8 atoms, 784 k-points, spin-polarised): 74 s on 16 vCPUs (Intel Xeon)."]}}